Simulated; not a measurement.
{"property": "capture of carriers at a defect's level", "host": "wurtzite AlN", "formula": "AlN", "space_group": "P6_3mc", "defect": "B on a site of Al next to a vacancy of N", "symbol": "B_Al–v_N", "level": "(+2/+1)", "series": ["Capture at the levels of B_Al–v_N in wurtzite AlN", "Capture at the (+2/+1) level of B_Al in wurtzite AlN, alone and with a neighbouring defect", "Capture at the (+2/+1) level of v_N in wurtzite AlN, alone and with a neighbouring defect"], "method": "Every value is calculated by DFT, and not measured, in our plane-wave PAW DFT code. Each is under its method's name: the screened hybrid HSE06; DD-r²SCAN, which is r²SCAN with a share of 1/ε∞ = 0.236 of unscreened exact exchange; the middle-range hybrid HISS; or plain r²SCAN, whose gap is too narrow. The cell has 160 sites, on r²SCAN's lattice, with one mean-value k-point and smooth cutoffs centred on 480 eV (HSE06 and HISS) and 510 eV (DD-r²SCAN and r²SCAN). Each charge's start came from a search of many sites, shapes and spins in r²SCAN and HSE06, on an earlier build. HSE06 relaxed those starts. To find two states that a downhill path joins, one charge's structure is then given the other charge and relaxed. Each method relaxed both states at those spins, and followed each along the line through the minima, with closed shells kept unpolarised. Lower electronic states were searched for at both minima's structures, and not at the other points. The points take a looser SCF tolerance than the default, which moved a test's energy by under 0.2 meV. Where the carrier leaves its orbital on the defect, the difference of the two curves is extended as a straight line. Levels have Kumagai and Oba's correction (Phys. Rev. B 89, 195205), and count from that method's own band edges. The ions beyond the cell are added, as a second vibration that a point charge displaces, to the relaxation energies, Huang–Rhys factors, light, barriers and cross-sections. Cross-sections follow Alkauskas, Yan and Van de Walle (Phys. Rev. B 90, 075202), on each method's anharmonic curves. All take HSE06's electron–phonon coupling with the bands within 26 meV of the edge, uncorrected for the cell's charge, and a point charge's Sommerfeld factor at HSE06's harmonic mean mass. That analysis is by our own code. There is no spin–orbit coupling, dispersion term, vibrational entropy or narrowing of the gap by vibrations.", "lab_check": {"result": "This kind missed most of the marks that were set before it was compared with measurements. Only its levels passed. The figures are HSE06's, mostly for Si, Ge and GaN, and no gate oxide or silicon nitride was checked.", "levels": "Passed in HSE06 and DD-r²SCAN, and missed in the other two. 55 of 57 were found, and missed by 0.13 eV on average (10% of the gap), and by up to 0.67. DD-r²SCAN's missed by 0.13, HISS's by 0.18 and r²SCAN's by 0.28. Differences within a host missed by 0.14 eV, which is 90% of their mean size, though those over 0.2 eV had the right sign in 93% of pairs. The only three in oxides (Ga₂O₃ and ZnO) were all about 0.4 eV too shallow (34 to 71% of their depth). HSE06's gaps of GaN and AlN are 8% too narrow, and the other hybrids' 5 to 16% too wide. Oxides' gaps may be further off.", "relaxation_energies": "Missed. 20 were too large by 0.17 eV on average (53% of the measured mean), as an offset and not a factor, and the other hybrids' were larger still. In GaN about 0.07 eV of that comes from how the measured ones are defined. Changes within a host were good to 28%, and those over 0.1 eV had the right sign in 96% of pairs. Ten phonon energies were 37% too low, largely as they leave out the ions beyond the cell.", "light": "Missed. All 16 energies were too low, by 0.45 eV on average (17%; DD-r²SCAN's missed by 12% and HISS's by 11%) and by up to 1.3 in ZnO, though changes over 0.2 eV within a host all had the right sign. Ten widths in GaN were within 11% on average, but their order was unreliable.", "cross_sections": "Missed badly. 30 of 44 got a value. The 16 that release under three times their relaxation energy were off by a median factor of 10, and by up to 10⁵. The other 14 were off by a median factor of about 6,000, and by up to 10¹⁰ or more, nearly all too low, as were all 7 at attractive centres.", "barriers": "Missed. The cross-sections' own had a value for only 11, which missed by 0.02 eV on average, or as much as their size. Of the 16 classical barriers on the curves, 8 were under 0.1 eV, and the rest were 0.12 to 2.3 eV. So a high barrier or a small cross-section here doesn't show that the real capture is slow."}, "known_error": "A random sample, of 69 levels of 25 defects, was repeated in HSE06 in a cell about twice as large, at one k-point. In gaps over 2 eV the levels moved by 0.3% of the gap on average, the relaxation energies by 1.5% of their mean and the barriers by 5% of theirs. In narrower gaps those were 1.3%, 7% and 27%, the last mostly in a few cases. Cross-sections typically moved under twofold, but at worst by over 10⁵ (in Ge). By the later, fuller set of those repeats, about one in nine distances between the minima, and one in seven Huang–Rhys factors, moved by 10% or more. Searching 26 crossings in all coordinates changed their barriers by about 20% of their mean, and lowered 5 by over 0.1 eV. In a small cell, VASP's HSE06 repeated 172 sums of the two relaxation energies to 0.3% of their mean in the wider gaps, and to 0.5% in the narrower. In one more it ended in another electronic state, and was 55% higher. A barrier that rests on an extended curve is rough. Searching 61 defects again, with three times the random moves, found a lower state at 7 of their 183 stable charges (4%).", "definitions": "Q is the mass-weighted distance along the straight line from the higher charge's minimum (x = 0) to the lower's (x = 1). A charge's relaxation energy is its energy at the other's structure above its own minimum. Its phonon energy is from the cell's curvature along Q about that minimum, and its Huang–Rhys factor counts the phonons in its relaxation. A barrier on the curves is the least classical energy at which the two states meet, with the carrier at its band's edge. Tunnelling or a crossing off the line can make a real activation energy far lower, and a repulsive centre's field adds to it. Marcus's is (released − λ)²/4λ, for the mean relaxation energy λ, where the two are within twofold. A capture is inverted if it releases more than the final charge's relaxation energy. Light's energies are vertical ones, between the level and that band's edge. They're given where they lie in the gap and both charges keep the carrier on the defect, and don't show that it glows. A width is at half height, for a Gaussian. It takes one vibration along the line for all those in the cell, and so is narrower than they would give wherever soft and stiff ones both take part. A cross-section is for direct capture by many phonons alone, into one final structure, and is the coefficient over √(3kT/m), with the density-of-states mass. It leaves out capture through excited or hydrogen-like states, other vibrations, Auger capture and light, so a real one can be far larger. The carrier is taken to be in its band, though many oxides trap holes by themselves. A host's atom between the sites, with an empty site beside it, has sometimes just swung aside by about 1 Å, with its bonds whole. A small v is a vacancy.", "band_gap_eV": {"HSE06": 5.59, "DD-r²SCAN": 6.65, "HISS": 6.62, "r²SCAN": 4.91}, "level_above_valence_band_eV": {"HSE06": 1.43, "DD-r²SCAN": 2.03, "HISS": 1.99, "r²SCAN": 0.91}, "distance_between_the_minima_u½Å": {"HSE06": 2.4, "DD-r²SCAN": 2.41, "HISS": 2.47, "r²SCAN": 2.27}, "longest_move_of_an_atom_Å": {"HSE06": 0.35, "DD-r²SCAN": 0.35, "HISS": 0.36, "r²SCAN": 0.32}, "part_of_each_relaxation_energy_from_ions_beyond_the_cell_eV": 0.2, "states": [{"charge": 2, "net_spin_μB": 1, "structure_in_HSE06": "One B lies 0.52 Å from a 4-fold site of Al, with 3 N at 1.52 Å. A 4-fold site of N is empty, 2.41 Å from the B.", "relaxation_energy_eV": {"HSE06": 1.1, "DD-r²SCAN": 1.15, "HISS": 1.22, "r²SCAN": 1.04}, "phonon_energy_meV": {"HSE06": 34, "DD-r²SCAN": 34, "HISS": 34, "r²SCAN": 35}, "Huang_Rhys_factor": {"HSE06": 29.0, "DD-r²SCAN": 30.0, "HISS": 31.0, "r²SCAN": 26.0}}, {"charge": 1, "net_spin_μB": 0, "structure_in_HSE06": "One B lies 0.51 Å from a 4-fold site of Al, with 3 N at 1.53 Å. A 4-fold site of N is empty, 2.40 Å from the B.", "relaxation_energy_eV": {"HSE06": 1.21, "DD-r²SCAN": 1.24, "HISS": 1.29, "r²SCAN": 1.15}, "phonon_energy_meV": {"HSE06": 43, "DD-r²SCAN": 43, "HISS": 43, "r²SCAN": 43}, "Huang_Rhys_factor": {"HSE06": 26.0, "DD-r²SCAN": 26.0, "HISS": 27.0, "r²SCAN": 24.0}}], "electron_capture": {"reaction": "B_Al–v_N(+2) + e⁻ → B_Al–v_N(+1)", "centre": "attractive", "energy_released_eV": {"HSE06": 4.17, "DD-r²SCAN": 4.62, "HISS": 4.63, "r²SCAN": 3.99}, "barrier_on_the_curves_eV": {"DD-r²SCAN": "over 2.5", "HISS": "over 2.5"}, "Marcus's_barrier_eV": {"HSE06": 1.95, "DD-r²SCAN": 2.44, "HISS": 2.27, "r²SCAN": 1.92}, "emitted_light_eV": {"HSE06": 2.95, "DD-r²SCAN": 3.38, "HISS": 3.34, "r²SCAN": 2.84}, "its_width_at_0_K_eV": {"HSE06": 0.57, "DD-r²SCAN": 0.57, "HISS": 0.58, "r²SCAN": 0.56}, "absorbed_light_that_frees_the_carrier_eV": {"HSE06": 5.27, "DD-r²SCAN": 5.78, "HISS": 5.85}, "doubts_on_the_cross_section": "In HSE06 the capture releases over three times its relaxation energy, where one vibration gives far too little, and other routes usually take over. An attractive centre often captures much faster through its hydrogen-like states.", "direct_multiphonon_cross_section_at_300_K_cm²": {"HSE06": "under 1e-24", "DD-r²SCAN": "under 1e-24", "HISS": "under 1e-24", "r²SCAN": "under 1e-24"}, "in_HSE06": {"coupling_eV_per_u½Å": 0.11, "coupling_taken_at": "B_Al–v_N(+1)", "Sommerfeld_factor_at_300_K": 22.0}}, "hole_capture": {"reaction": "B_Al–v_N(+1) + h⁺ → B_Al–v_N(+2)", "centre": "repulsive", "energy_released_eV": {"HSE06": 1.43, "DD-r²SCAN": 2.03, "HISS": 1.99, "r²SCAN": 0.91}, "barrier_on_the_curves_eV": {"HSE06": 0.03, "r²SCAN": 0.0}, "Marcus's_barrier_eV": {"HSE06": 0.02, "DD-r²SCAN": 0.14, "HISS": 0.11, "r²SCAN": 0.01}, "emitted_light_eV": {"HSE06": 0.32, "DD-r²SCAN": 0.87, "HISS": 0.77}, "its_width_at_0_K_eV": {"DD-r²SCAN": 0.57, "HISS": 0.58}, "absorbed_light_that_frees_the_carrier_eV": {"HSE06": 2.64, "DD-r²SCAN": 3.27, "HISS": 3.28, "r²SCAN": 2.06}, "doubts_on_the_cross_section": "With the coupling at B_Al–v_N(+1) instead, HSE06 gives 5.4e-20 cm².", "direct_multiphonon_cross_section_at_300_K_cm²": {"HSE06": 6.4e-19, "DD-r²SCAN": 1.9e-20, "HISS": 5.4e-20, "r²SCAN": 9.2e-19}, "its_range_among_the_hybrids_in_decades": 1.5, "in_HSE06": {"coupling_eV_per_u½Å": 0.0085, "coupling_taken_at": "B_Al–v_N(+2)", "Sommerfeld_factor_at_300_K": 0.0011, "coefficient_at_300_K_cm³_per_s": 5.9e-12, "cross_section_cm²": {"150 K": 7.4e-20, "450 K": 1.7e-18}, "its_activation_energy_near_300_K_eV": 0.07}}, "agreement_between_methods": {"the_level_lies": {"in the gap's lower half": "HSE06, DD-r²SCAN, HISS and r²SCAN"}, "the_lower_barrier_on_the_curves_is": {"the hole's": "HSE06, DD-r²SCAN, HISS and r²SCAN"}, "the_electron's_capture_is": {"inverted": "HSE06, DD-r²SCAN, HISS and r²SCAN"}, "the_hole's_capture_is": {"inverted": "HSE06, DD-r²SCAN and HISS", "not inverted": "r²SCAN"}, "range_of_λ_among_the_hybrids_as_percent_of_its_mean": 8}, "atoms_in_HSE06": {"orbital_that_takes_the_carrier": "By Löwdin's projections at x = 0.5 and one k-point, which can make like atoms differ, it has 22% on Al2 (mostly p), 22% on Al1 (mostly p) and 16% on Al3 (mostly p), and 3% on the half of the atoms that is furthest from the defect.", "bonds_and_near_distances_that_change_most_Å_from_+2_to_+1": ["Al2–Al3 3.445 → 2.996", "Al1–Al3 3.449 → 3.001", "Al2–Al1 3.326 → 3.014", "N6–Al3 1.825 → 1.881", "Al2–N4 1.854 → 1.903", "N9–Al3 1.827 → 1.876", "Al1–N5 1.854 → 1.903", "N8–Al3 1.826 → 1.875", "N7–Al2 1.841 → 1.888"], "shortest_distances_between_a_vacancy's_neighbours_Å": ["Al–Al 3.33 → 3.01 (3.11 in the perfect crystal)", "Al–Al 3.44 → 3.00 (3.07 in the perfect crystal)", "Al–Al 3.45 → 3.00 (3.07 in the perfect crystal)", "Al–B 3.68 → 3.55 (3.11 in the perfect crystal)", "Al–B 3.69 → 3.55 (3.11 in the perfect crystal)", "Al–B 3.80 → 3.54 (3.07 in the perfect crystal)"], "columns": "atom | place at x = 0, in Å from the defect's middle | move to x = 1, in Å | moments at x = 0 and 1, in μB | Bader charges likewise", "nearest_atoms": ["B1 | -0.99 0.57 0.39 | 0.01 -0.01 0.00 | 0.03 0.00 | 2.22 2.22", "N1 | -0.63 1.89 -0.28 | -0.01 0.01 0.00 | 0.01 0.00 | -2.42 -2.42", "N2 | -0.64 0.37 1.86 | -0.01 0.00 0.01 | 0.01 0.00 | -2.42 -2.42", "N3 | -1.95 -0.40 -0.28 | -0.01 0.00 0.01 | 0.01 0.00 | -2.42 -2.42", "Al2 | 2.69 0.37 0.23 | -0.14 -0.10 -0.07 | 0.21 0.00 | 2.12 1.88", "Al3 | 1.01 -0.58 -2.63 | 0.02 -0.01 0.34 | 0.13 0.00 | 2.35 2.06", "N4 | 2.52 0.32 2.07 | -0.01 0.00 -0.02 | 0.03 0.00 | -2.49 -2.49", "N5 | 0.99 -2.35 2.08 | 0.00 0.01 -0.02 | 0.03 0.00 | -2.49 -2.49", "N6 | -0.55 0.32 -2.90 | 0.04 -0.02 0.04 | 0.01 0.00 | -2.48 -2.48", "N7 | 2.52 2.09 -0.40 | -0.01 -0.02 0.00 | 0.02 0.00 | -2.48 -2.48", "N8 | 1.00 -2.39 -2.89 | 0.01 0.01 0.01 | 0.03 0.00 | -2.49 -2.49", "N9 | 2.58 0.33 -2.89 | -0.01 -0.01 0.01 | 0.03 0.00 | -2.49 -2.49"]}, "curves_in_HSE06": {"columns": "x | Q in u½Å | the cell's energy in eV above its own minimum, of B_Al–v_N(+2) | of B_Al–v_N(+1). Brackets mark a point that the curve leaves out, as one charge's electrons are changing their state there or before it, and a dash one that wasn't obtained.", "points": ["-1.93 | -4.62 | 2.659 | 6.212", "-1.42 | -3.41 | 1.411 | 4.536", "-0.91 | -2.18 | 0.584 | 3.076", "-0.41 | -0.99 | 0.126 | 1.857", "0.00 | 0.00 | 0.000 | 1.013", "0.25 | 0.60 | 0.051 | 0.600", "0.50 | 1.20 | 0.211 | 0.280", "0.75 | 1.80 | 0.492 | 0.074", "1.00 | 2.40 | 0.904 | 0.000", "1.35 | 3.23 | 1.715 | 0.162", "1.66 | 3.99 | (2.644) | 0.624", "1.97 | 4.73 | – | 1.426", "2.28 | 5.46 | – | 2.633"]}, "host_crystal": {"primitive_cell_Å": ["3.1071 0.0000 0.0000", "-1.5536 2.6908 0.0000", "0.0000 0.0000 4.9789"], "supercell_matrix": [[-4, 0, 0], [1, -2, 2], [2, 5, 0]], "nearest_image_Å": 12.4, "means_over_directions_in_r²SCAN": {"optical_permittivity": 4.24, "static_permittivity": 8.23, "mean_longitudinal_optical_phonon_meV": 113}, "masses_of_one_band_and_valley_in_HSE06": {"electron": {"density_of_states": 0.3, "harmonic_mean": 0.3}, "hole": {"density_of_states": 1.6, "harmonic_mean": 0.64}}}, "run_times": ["HSE06 relaxation and search for lower electronic states in our DFT code, 3 runs (159 atoms): 16 to 24 s each on one H100.", "HSE06 in our DFT code: both charges' relaxations, the points of both curves, and the searches for lower electronic states (159 atoms): 113 s on one H100.", "HSE06 relaxation of the perfect supercell, and band edges in the primitive cell, in our DFT code (160 atoms): 16 s on one H200.", "HSE06 electron–phonon couplings with the band edges in our DFT code (159 atoms): 73 s on one H100.", "DD-r²SCAN in our DFT code: both charges' relaxations, the points of both curves, and the searches for lower electronic states (159 atoms): 147 s on one H100.", "DD-r²SCAN relaxation of the perfect supercell, and band edges in the primitive cell, in our DFT code (160 atoms): 17 s on one H200.", "HISS in our DFT code: both charges' relaxations, the points of both curves, and the searches for lower electronic states (159 atoms): 155 s on one H100.", "HISS relaxation of the perfect supercell, and band edges in the primitive cell, in our DFT code (160 atoms): 34 s on one H200.", "r²SCAN in our DFT code: both charges' relaxations, the points of both curves, and the searches for lower electronic states (159 atoms): 743 s on 32 vCPUs (Intel Xeon Platinum 8124M).", "r²SCAN relaxation of the perfect supercell, and band edges in the primitive cell, in our DFT code (160 atoms): 12 s on one H200."]}